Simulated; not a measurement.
{"formula": "MnCo2NiN", "space_group": "P4/mmm", "property": "Bader charges", "method": {"name": "r²SCAN, with Bader's analysis of the density", "program": "our DFT code", "known_error": "In our tests on over 100 crystals, our DFT code's and VASP's mean charges of an element differed by 0.01 e in the median, and by about 0.3 e at most, in perchlorates, where our DFT code's match a calculation with all the electrons."}, "notes": ["A Bader charge is not an oxidation state: in a salt it's usually smaller, and in an alloy it also counts how the atoms share the space.", "Our own script averages the atoms' charges, and gives any maximum of the density on a bond between two like atoms of a non-metal or metalloid to those atoms.", "Electrons between the atoms, as in an electride, count as an atom's unless the density has a maximum there.", "The remaining notes are on the crystal's structure and ground state.", "r²SCAN can give a metal moments that are too large, or that the real one lacks, and can choose the wrong order."], "structure": {"cell": {"a": 3.693, "c": 3.892}, "sites": [["Mn", "1a", 0, 0, 0], ["Co", "2e", 0, 0.5, 0.5], ["Ni", "1c", 0.5, 0.5, 0], ["N", "1b", 0, 0, 0.5]], "relaxed_in": "r²SCAN", "starting_structure": "a calculated one from the Alexandria database"}, "values": {"mean_charges_e": {"Mn": 0.91, "Co": 0.43, "Ni": -0.3, "N": -1.47}, "mean_basin_volumes_Å3": {"Mn": 10.0, "Co": 10.7, "Ni": 13.6, "N": 8.0}}, "ground_state": {"method": "r²SCAN", "program": "our DFT code", "energy_above_hull_meV_per_atom": 135, "magnetic_order": "ferromagnetic"}, "run_times": {"this_property": ["Our DFT code, r²SCAN single point with Bader charges (5 atoms, 1,600 k-points, spin-polarised): 52 s on 4 vCPUs (Intel Xeon)."]}}